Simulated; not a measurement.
{"formula": "Rb2K2PuO6", "space_group": "C2/m", "property": "refractive index and optical absorption", "method": {"name": "r²SCAN by independent particles, moved to HSE06's gap, without excitons, local fields, phonons or spin–orbit coupling", "program": "dft", "known_error": "In our tests on 54 crystals with direct gaps over 1.2 eV, it missed the refractive index measured below the gap by 3% on average, while Abbe numbers were about a quarter too high, and absorption near the edge was often only half the measured."}, "notes": ["The onsets share the error of HSE06's gap. In our three tests on gaps that end in an empty f level, HSE06 without spin–orbit coupling lay 0 to 1.1 eV above the measured optical gap.", "Coordinates of k are in the reciprocal axes of the conventional cell.", "The remaining notes are on the crystal's structure and ground state.", "The ground state's two gaps alone don't show whether spin–orbit coupling has inverted the bands.", "Where empty 5f levels set the gap, that in r²SCAN can be far narrower than a hybrid functional's, and we haven't tested it against measurement.", "With spin–orbit coupling a gap in r²SCAN is usually too narrow, unless the bands are inverted, so it needn't be nearer the real one than the gap without."], "caution": "Some of these results are doubtful; see the notes after them.", "structure": {"cell": {"a": 6.743, "b": 10.646, "c": 6.637, "beta": 111.15}, "sites": [["Rb", "4g", 0, 0.1876, 0], ["K", "4h", 0, 0.3458, 0.5], ["Pu", "2c", 0, 0, 0.5], ["O", "4i", 0.1709, 0, 0.3135], ["O", "8j", 0.1832, 0.1325, 0.6801]], "relaxed_in": "r²SCAN", "starting_structure": "a calculated one from the Alexandria database"}, "values": {"refractive_index_at_long_wavelengths": 1.82, "electronic_permittivity": 3.32, "refractive_index_at_589_nm": 1.89, "refractive_index_at_589_nm_by_polarisation": {"at 17° from a": 1.87, "at 39° from c": 1.88, "along b": 1.91}, "birefringence_at_long_wavelengths": 0.031, "birefringence_at_589_nm": 0.04, "abbe_number": null, "onset_of_direct_absorption_at_1_per_μm_eV": 3.84, "onset_above_band_gap_eV": 1.18, "onset_of_direct_absorption_at_10_per_μm_eV": 3.94, "direct_absorption_at_589_nm_per_μm": 0, "efficiency_of_an_ideal_solar_cell_0.5_μm_thick_by_direct_absorption_percent": 1.9}, "ground_state": {"method": "r²SCAN", "program": "dft", "energy_above_hull_meV_per_atom": 103, "magnetic_order": "none"}, "notes_on_the_results": {"notes": ["Every transition is moved up by 1.85 eV, which makes the least direct gap 2.66 eV, as in HSE06. That is also its band gap.", "The transition across r²SCAN's least direct gap, at a point near k = (0.46, 0, 0.29), is forbidden or nearly so: its Kane energy 2|p|²/m is under 0.01 eV. No transition at that point up to 3.0 eV higher has a mean Kane energy of 1 eV.", "Direct absorption that is under 1 per μm, but can still matter in a thick piece, begins at the least direct gap of 2.66 eV.", "Some polarisation reaches 1 per μm at 3.05 eV, but from 3.10 to 3.82 eV none does, and only at 3.85 eV do they all. The first polarisation lies along b and the last at 27° from c, 90° apart. In between, the strongest absorption falls back to 0.00 per μm, at 3.28 eV.", "Up to 10 eV, the mean ε₂, smoothed by 0.1 eV, has 5 peaks, of which the lowest in energy and the most prominent are 7.6 at 4.2 eV, 4.3 at 6.6 eV, 7.2 at 7.3 eV and 9.4 at 8.5 eV.", "The mean index rises by 0.0620 from 656 to 486 nm, for an Abbe number of 14.4, which doesn't count, since the crystal absorbs at or near those wavelengths.", "Sunlight (AM1.5G) offers 4.4 mA/cm² above the band gap of 2.66 eV, of which a film 500 nm thick on a mirror, with no reflection at its front, absorbs 0.9. With only the radiative loss of a perfect absorber with that gap, a film's efficiency would be 1.9%. That is as uncertain as the absorption near the edge.", "The shift exceeds the gap that it corrects, so the strength of the absorption near the edge is uncertain. If p, d or f levels of Pu form a band edge, spin–orbit coupling mixes them, which can brighten a weak or forbidden transition, though not one that parity forbids, and can shrink the spread between polarisations. r²SCAN misplaces the f levels of Pu, so the transitions from or to them are unreliable.", "Spin–orbit coupling, which is left out, narrows the least direct gap by 0.47 eV, and may move the onsets by as much. A solar cell's efficiency could be far from this one.", "A weaker band lies below the main absorption, and the onset at 1 per μm may be either's."]}, "run_times": {"this_property": ["HSE06 single point with band energies (11 atoms, 64 k-points, bands at 2 k-points): 97 s on 16 vCPUs (Intel Xeon).", "r²SCAN single point with independent-particle optics, 2 runs (11 atoms, 160 k-points): 43 s (1 k-point for the optics, 28 empty bands) and 12 min (56 empty bands, k·p interpolation between the k-points) on 4 vCPUs (Intel Xeon).", "Together these used 77 vCPU-minutes."]}}